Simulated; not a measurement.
{"formula": "SrAgSb", "space_group": "P6_3/mmc", "property": "Bader charges", "method": {"name": "r²SCAN+rVV10, with Bader's analysis of the density", "program": "our DFT code", "known_error": "In our tests on over 100 crystals, our DFT code's and VASP's mean charges of an element differed by 0.01 e in the median, and by about 0.3 e at most, in perchlorates, where our DFT code's match a calculation with all the electrons."}, "notes": ["A Bader charge is not an oxidation state: in a salt it's usually smaller, and in an alloy it also counts how the atoms share the space.", "Our own script averages the atoms' charges, and gives any maximum of the density on a bond between two like atoms of a non-metal or metalloid to those atoms.", "The values leave out spin–orbit coupling.", "The remaining notes are on the crystal's structure and ground state.", "With spin–orbit coupling a gap in r²SCAN+rVV10 is usually too narrow, so it needn't be nearer the real one than the gap without."], "caution": "The crystal's structure or ground state is in some doubt; see the notes after the results.", "values": {"mean_charges_e": {"Sr": 1.44, "Ag": -0.39, "Sb": -1.05}, "mean_basin_volumes_Å3": {"Sr": 20.1, "Ag": 25.8, "Sb": 38.2}}, "structure": {"cell": {"a": 4.762, "c": 8.562}, "sites": [["Sr", "2a", 0, 0, 0], ["Ag", "2c", "1/3", "2/3", 0.25], ["Sb", "2d", "1/3", "2/3", 0.75]], "relaxed_in": "r²SCAN+rVV10", "starting_structure": "a calculated one from the Open Quantum Materials Database"}, "ground_state": {"method": "r²SCAN+rVV10", "program": "our DFT code", "energy_above_hull_meV_per_atom": 0, "magnetic_order": "none"}, "notes_on_the_results": {"notes": ["The remaining notes are on the crystal's structure and ground state.", "The crystal's relaxation began in space group P6_3mc with 6 atoms in the primitive cell, and ended within 0.03 Å of the higher symmetry of space group P6_3/mmc.", "Learned potentials relaxed some other structures of this formula and put them higher, and DFT didn't calculate them, so one may still be lower.", "In r²SCAN+rVV10, a gap as narrow as this crystal's is often half the real one, or less."]}, "run_times": {"this_property": ["Our DFT code, r²SCAN+rVV10 single point with Bader charges (6 atoms, 320 k-points): 12 s on 4 vCPUs (AMD EPYC)."]}}